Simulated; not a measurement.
{"formula": "Ca6Pd5Zn", "space_group": "Immm", "property": "orbital make-up of the electronic states", "method": {"name": "r²SCAN, with Löwdin's projections of the states", "program": "our DFT code", "known_error": "In our tests on 61 crystals, our DFT code and VASP agreed within 0.05 eV on a centre and 1 point on a share nine times in ten, but another choice of orbitals often changes a share by 10 to 60% of itself, and typically moves a centre by 0.1 eV, or by 0.3 for an early metal's d and 0.7 for a metal's p."}, "notes": ["Our DFT code projects the states on free atoms' orbitals, made orthogonal by Löwdin's method, and our own script averages over energy, so counts and shares are approximate.", "A shell's centre is the mean energy of the middle 80% of its filled states, over all its element's atoms, and its marks are the means around their 10% and 90% points. Its count includes its share of the bonds, so a formally empty shell has one too.", "In our tests against measurement (in arXiv:1505.05245 and arXiv:2007.11150), r²SCAN put the d states of Zn and Cd 1.6 to 3.2 eV too high.", "Energies are from the Fermi level, and states are counted down to −12 eV, or −17 for Zn 3d. A shell may have gaps between its marks, so its centre is a mean and needn't be a level. Weight in a distant band can pull a mark far out, and the centre too.", "Densities of states are of both spins, and are converged to about 5%, except beside narrow peaks and in dips. Those at the Fermi level are averaged over about 0.1 eV, so beside a steep edge they take in its tail.", "The empty d shell of Ca is projected on for the shares, and not for the counts.", "The d shell of Ca is wide enough to take in part of the neighbours' states, so its weight at the Fermi level can be too high."], "caution": "Some of these results are doubtful; see the notes after them.", "structure": {"cell": {"a": 4.974, "b": 7.108, "c": 14.921}, "sites": [["Ca", "4g", 0, 0.2407, 0], ["Ca", "8l", 0, 0.2546, 0.3301], ["Pd", "2b", 0, 0.5, 0.5], ["Pd", "4i", 0, 0, 0.1675], ["Pd", "4j", 0.5, 0, 0.3386], ["Zn", "2c", 0.5, 0.5, 0]], "relaxed_in": "r²SCAN", "starting_structure": "a calculated one from the Alexandria database"}, "values": {"filled_shells": {"Pd 4d": {"electrons_per_atom": 9.7, "centre_eV": -2.78, "lower_mark_eV": -3.4, "upper_mark_eV": -2.2}, "Zn 3d": {"electrons_per_atom": 10.0, "centre_eV": -7.52, "lower_mark_eV": -7.6, "upper_mark_eV": -7.5}}, "states_at_the_fermi_level_per_eV_per_atom": 0.31, "mean_states_per_eV_per_atom_in_ranges_from_the_fermi_level": {"−1.5 to 0 eV": 0.36, "−0.3 to 0 eV": 0.26, "0 to 0.3 eV": 0.45, "0 to 1.5 eV": 0.54}, "shares_at_the_fermi_level_percent": {"Ca 3d": 42, "Pd 4d": 11, "the rest": 47}, "states_at_the_fermi_level_per_eV_per_atom_of_its_element": {"Ca 3d": 0.26, "Pd 4d": 0.079, "Zn 3d": 0.003}}, "ground_state": {"method": "r²SCAN", "program": "our DFT code", "energy_above_hull_meV_per_atom": 73, "magnetic_order": "none"}, "notes_on_the_results": {"notes": ["Within 1.5 eV of the Fermi level the density of states, per eV and atom and averaged over about 0.1 eV, is highest (0.59) at +1.10 eV. Within 1.5 eV of the Fermi level it is lowest (0.25) at −0.15 eV.", "The rest of the states lies in shells that aren't named, such as most elements' outer s, or in no orbital, as between the atoms. At the Fermi level it is so large that the named shells are a poor description. Most metals' empty p shells aren't projected on, so their neighbours' counts and shares take in part of that weight."]}, "run_times": {"this_property": ["Our DFT code, r²SCAN single point with density of states, 2 runs (12 atoms, 8×8×8 k-mesh, 14×14×14 k-mesh for the density of states): 43 s to 1.7 min each on 16 vCPUs.", "Of these, the runs added for the analysis of the shells (methods run: r²SCAN) used 11 vCPU-minutes.", "Of these, the runs added for the analysis of the Fermi level (methods run: r²SCAN) used 27 vCPU-minutes.", "A calculation may also rest on runs that weren't added for it."]}}